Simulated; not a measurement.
{"guest": "Si", "face": "Ti(0001)", "about": "Si on the face and between the atoms under it. That bears on whether it gathers at the face of a growing film of Ti, or is buried in it.", "coverage": "1 Si atom in the cell, or 1.9 on each nm²", "method": "Plane-wave PAW DFT in VASP 6.6.1, with its usual datasets at 450 eV. rev-vdW-DF2 made the structures, from the proposals of the learned potential PET-MAD. RPBE, BEEF-vdW and r²SCAN+rVV10 are single points on those, with all lengths scaled to each one's own lattice. The face is an ideal one, in a small cell with no other defect, and energies are electronic unless they say otherwise. The slab is Ti42, 11.5 Å thick with its lowest 14 atoms held, in a cell of 0.51 nm² by 25 Å. Its k-mesh is 3×3 for structures and 5×5 for energies, which are extrapolated from a Gaussian smearing of 0.2 eV, and have a dipole correction. The slab's runs have no spin, and each state was tested for a magnet from one start in rev-vdW-DF2. Against rev-vdW-DF2's, lengths are +1.8% in RPBE, +0.7% in BEEF-vdW, +0.6% in r²SCAN+rVV10. A depth is measured from the surface that a ball of radius 4 Å traces as it rolls over the film's nuclei. An atom is on the face where that is negative, shallow down to 2.15 Å, and deep from there to 4.3 Å.", "search": "PET-MAD relaxed 53 starts of the atom, on the face and under it, and found 6 minima that leave the other atoms on their sites. DFT relaxed the lowest few of each zone, and also started in up to three shallow holes where PET-MAD has no minimum. A zone's state is the lowest that ended there. Any structure in which whole planes of the film had slid was set aside, even if lower, since these values are for the unfaulted film. PET-MAD then tried 96 bands between near minima, and 48 pushes of the atom. A top is the highest saddle that DFT converged on the lowest route that was found between two states, and was followed down on both sides. A route may begin at any site on the face whose depth is less than −0.8 Å, since moves along the face are taken to be easier. A lower state or route may exist, and a hop this near the face needn't have the bulk's barrier. Last, as a test, each buried state with a film atom over 0.6 Å off its clean site was shaken at random, by about 0.08 Å an atom, and relaxed again. One such shake can miss an unstable state.", "known_errors": ["Our check against measurements, mostly quoted ones, had only lone atoms in pure metals, with no halogen and only two on a lattice site. It added the interstitials' zero-point energies. For the deepest H's energy against the enthalpy of solution in the bulk, in 14 cases (H), rev-vdW-DF2 was off by a mean 0.11 eV (24% of their mean size), and by 21% in the changes between them, which met our mark. The first figure is 42% in RPBE, 52% in BEEF-vdW and 23% in r²SCAN+rVV10. For the face's state against the deepest, beside the enthalpy of segregation, in 15 cases (C, S, Si and H), rev-vdW-DF2 was off by a mean 0.29 eV (23% of their mean size), and by 56% in the changes between them, which missed our mark. The first figure is 25% in RPBE, 25% in BEEF-vdW and 30% in r²SCAN+rVV10. Those on a lattice site were off by 0.70 eV (50%) and 0.75 eV (79%), against measurements that we had marked beforehand as weak.", "For the barriers against measured ones, most of which are of diffusion in the bulk and were set beside the inner hop's, in 15 cases (C, H, N and O), rev-vdW-DF2 was off by a mean 0.24 eV (18% of their mean size), and by 34% in the changes between them, which missed our mark. The first figure is 17% in RPBE, 19% in BEEF-vdW and 19% in r²SCAN+rVV10.", "In random samples, the differences between a case's states and tops moved by a mean 0.01 eV (1% of their mean size) and at most 0.10 eV, in 174 cases, with two more k-points each way in rev-vdW-DF2. Lone atoms' formation energies then moved by a mean 0.01 eV (1% of their mean size) and at most 0.14 eV, in 171 cases. The Bader charges' grid wasn't tested.", "Our DFT code, a second code with its own datasets, differed on the energies between states and tops by a mean 0.02 eV (1% of their mean size) and at most 0.14 eV, in 122 cases, and in r²SCAN+rVV10 by a mean 0.02 eV (1% of their mean size) and at most 0.15 eV, in 122 cases. It didn't repeat the formation energies.", "On lattice sites, a larger slab moved those differences in rev-vdW-DF2 by a mean 0.11 eV (13% of their mean size) and at most 0.53 eV, in 18 cases, and the formation energies by a mean 0.09 eV (5% of their mean size) and at most 0.59 eV, in 20 cases.", "Between the atoms, a larger slab moved those differences in rev-vdW-DF2 by a mean 0.08 eV (4% of their mean size) and at most 0.37 eV, in 9 cases, and the formation energies by a mean 0.05 eV (4% of their mean size) and at most 0.20 eV, in 9 cases.", "With three times the starts, on the same potential, 1 of 119 states and 1 of 15 tops were new or over 0.05 eV lower."], "states": {"on the face": {"formation_energy_eV": {"from": "solid Si", "rev-vdW-DF2": -0.55, "RPBE": -0.53, "BEEF-vdW": -0.53, "r²SCAN+rVV10": -0.75, "range": "0.22 eV, 37% of their mean size", "signs": "agree"}, "in_rev-vdW-DF2": {"depth_Å": -2.17, "height_over_the_clean_face's_outermost_atoms_Å": 1.58, "nearest_neighbours_Å": {"Ti": [2.51, 2.51, 2.52]}, "bader_charge_e": -1.04, "largest_move_of_a_film_atom_Å": 0.28, "strain_energy_of_the_film_without_its_guests_on_the_structures_mesh_eV": 0.32, "wavenumbers_cm-1": "170 173 281", "it_and_its_neighbours_Å": "Si 0.00 0.00 1.58; Ti -1.20 -1.32 -0.19; Ti 1.75 -0.34 -0.19; Ti -0.57 1.71 -0.18"}}, "shallow": {"formation_energy_eV": {"from": "solid Si", "rev-vdW-DF2": -0.29, "RPBE": -0.21, "BEEF-vdW": -0.24, "r²SCAN+rVV10": -0.49, "range": "0.28 eV, 91% of their mean size", "signs": "agree"}, "energy_over_that_on_the_face_eV": {"rev-vdW-DF2": 0.26, "RPBE": 0.32, "BEEF-vdW": 0.29, "r²SCAN+rVV10": 0.26, "range": "0.06 eV, 21% of their mean size", "signs": "agree"}, "in_rev-vdW-DF2": {"depth_Å": 0.32, "height_over_the_clean_face's_outermost_atoms_Å": -0.39, "nearest_neighbours_Å": {"Ti": [2.53, 2.54, 2.54, 2.6, 2.6, 2.6, 2.94, 2.98, 2.99]}, "bader_charge_e": -1.73, "largest_move_of_a_film_atom_Å": 0.93, "strain_energy_of_the_film_without_its_guests_on_the_structures_mesh_eV": 2.77, "wavenumbers_cm-1": "299 301 306", "it_and_its_neighbours_Å": "Si 0.00 0.00 -0.39; Ti 2.29 -0.35 0.64; Ti -1.49 -1.77 0.65; Ti -0.84 2.17 0.61; Ti 0.66 -1.56 -2.36; Ti -1.68 0.23 -2.35; Ti 1.01 1.39 -2.34; Ti 0.92 -2.76 0.01; Ti -2.89 0.59 -0.01; Ti 1.95 2.23 0.01"}}, "deep": {"formation_energy_eV": {"from": "solid Si", "rev-vdW-DF2": 0.06, "RPBE": 0.23, "BEEF-vdW": 0.18, "r²SCAN+rVV10": 0.05, "range": "0.18 eV, 138% of their mean size", "signs": "agree"}, "energy_over_that_on_the_face_eV": {"rev-vdW-DF2": 0.61, "RPBE": 0.76, "BEEF-vdW": 0.71, "r²SCAN+rVV10": 0.8, "range": "0.19 eV, 26% of their mean size", "signs": "agree"}, "in_rev-vdW-DF2": {"depth_Å": 3.15, "height_over_the_clean_face's_outermost_atoms_Å": -3.15, "nearest_neighbours_Å": {"Ti": [2.46, 2.47, 2.47, 2.47, 2.47, 2.47]}, "bader_charge_e": -1.64, "largest_move_of_a_film_atom_Å": 0.63, "strain_energy_of_the_film_without_its_guests_on_the_structures_mesh_eV": 2.02, "wavenumbers_cm-1": "319 320 376", "it_and_its_neighbours_Å": "Si 0.00 0.00 -3.15; Ti -0.65 1.78 -4.73; Ti 1.86 -0.33 -4.73; Ti -1.21 -1.45 -4.73; Ti 1.22 1.48 -1.59; Ti 0.67 -1.80 -1.59; Ti -1.89 0.32 -1.59"}}}, "barriers": {"rates": "By transition-state theory for one atom, at kT/h over the highest in free energy of the top and the two states, with no tunnelling or count of equivalent paths. Only that atom vibrates, harmonically and as in rev-vdW-DF2, with modes under 50 cm⁻¹ raised to that. At a top it has the two modes across its own motion.", "°C": [200, 300, 400], "from the face to the shallow state": {"route": "PET-MAD's route has 3 saddles, of which DFT tried the highest 3. DFT tried the tops of 2 routes.", "inward": {"no_single_barrier_or_rate": "In rev-vdW-DF2 on the structures' mesh, the route passes a minimum 0.48 eV under this state, at a depth of -0.1 Å, from which it has to climb 0.73 eV. That minimum would hold the atom, and the top's height wouldn't give the time that this way takes.", "top_over_this_state_eV": {"rev-vdW-DF2": 0.51, "RPBE": 0.6, "BEEF-vdW": 0.6, "r²SCAN+rVV10": 0.57, "range": "0.09 eV, 16% of their mean size"}}, "outward": {"no_single_barrier_or_rate": "In rev-vdW-DF2 on the structures' mesh, the route passes a minimum 0.73 eV under this state, at a depth of -0.1 Å, from which it has to climb 0.97 eV. That minimum would hold the atom, and the top's height wouldn't give the time that this way takes.", "top_over_this_state_eV": {"rev-vdW-DF2": 0.26, "RPBE": 0.28, "BEEF-vdW": 0.31, "r²SCAN+rVV10": 0.31, "range": "0.05 eV, 17% of their mean size"}}, "top_in_rev-vdW-DF2": {"depth_Å": -1.11, "height_over_the_clean_face's_outermost_atoms_Å": 0.71, "nearest_neighbours_Å": {"Ti": [2.48, 2.49, 2.54, 2.67, 2.7, 2.7]}, "bader_charge_e": -1.44, "largest_move_of_a_film_atom_Å": 1.5, "strain_energy_of_the_film_without_its_guests_on_the_structures_mesh_eV": 2.03, "wavenumbers_cm-1": "285 326", "it_and_its_neighbours_Å": "Si 0.00 0.00 0.71; Ti 1.64 1.85 0.55; Ti 0.02 -2.44 0.24; Ti -2.51 -0.19 0.37; Ti 2.42 -0.94 0.07; Ti -1.27 2.26 -0.03; Ti -0.52 -0.54 -1.89"}, "minima_on_its_two_sides_in_rev-vdW-DF2": {"outer": {"is": "on the face", "depth_Å": -1.51, "eV_against_the_top_on_the_structures_mesh": -0.13}, "inner": {"is": "with one of the film's atoms moved by over 1.5 Å", "depth_Å": -0.09, "eV_against_the_top_on_the_structures_mesh": -0.97}}}, "from the shallow state to the deep state": "Unknown, which doesn't show that it's high. The search hadn't ended after 126 DFT calculations."}, "doubts": ["Some of these results are doubtful; see the notes after them."], "notes_on_the_results": {"doubts": ["The clean slab is 0.02 eV lower with spin in rev-vdW-DF2, with a moment of 5.1 μB. Every method's energy includes that gain, and the structure wasn't relaxed with it.", "The state on the face isn't the lowest that was found. A structure with one of the film's atoms moved by over 1.5 Å lies 0.48 eV lower, in rev-vdW-DF2 on the structures' mesh, and such structures weren't sought for themselves.", "The shallow state may be a magnet, as its test with spin gave no usable energy.", "The deep state isn't the lowest that was found. A structure with one of the film's atoms moved by over 1.5 Å lies 0.20 eV lower, in rev-vdW-DF2 on the structures' mesh, and such structures weren't sought for themselves.", "The top before the shallow state isn't on PET-MAD's lowest route, which gave none in DFT, so it may be too high. On DFT's path whole planes of the film slid sideways.", "The top before the shallow state may be too high, as another route couldn't be settled in DFT. The search hadn't ended after 122 DFT calculations."]}, "run_times": ["rev-vdW-DF2 single points on a crystal at several volumes in VASP, 2 runs (2 atoms): 395 to 539 s each on 16 vCPUs (AMD EPYC).", "RPBE single points on a crystal at several volumes in VASP, 2 runs (2 atoms): 23 to 63 s each on 16 vCPUs (AMD EPYC).", "BEEF-vdW single points on a crystal at several volumes in VASP, 2 runs (2 atoms): 395 to 542 s each on 16 vCPUs (AMD EPYC).", "r²SCAN+rVV10 single points on a crystal at several volumes in VASP, 2 runs (2 atoms): 160 to 367 s each on 16 vCPUs (AMD EPYC).", "a search with the learned potential PET-MAD, 5 runs (42 to 43 atoms): 14 to 3,322 s each on 16 vCPUs (AMD EPYC, Intel Xeon).", "rev-vdW-DF2 relaxation of a slab in VASP, with the learned potential PET-MAD choosing the steps, 19 runs (42 to 43 atoms): 857 to 7,609 s each on 16 vCPUs (AMD EPYC, Intel Xeon).", "rev-vdW-DF2 single point on a slab in VASP, with Bader's charges by critic2, 5 runs (42 to 43 atoms): 1,509 to 3,712 s each on 16 vCPUs (AMD EPYC, Intel Xeon).", "RPBE, BEEF-vdW and r²SCAN+rVV10 single points on a slab in VASP, 5 runs (42 to 43 atoms): 3,866 to 7,223 s each on 16 vCPUs (AMD EPYC, Intel Xeon).", "rev-vdW-DF2 test for spin in VASP (42 atoms): 10,992 s on 16 vCPUs (AMD EPYC).", "rev-vdW-DF2 test for spin, force constants of a guest, and single point without it in VASP, 4 runs (43 atoms): 3,432 to 11,427 s each on 16 vCPUs (AMD EPYC, Intel Xeon).", "rev-vdW-DF2 search for a saddle in VASP, with the learned potential PET-MAD choosing the steps, 8 runs (43 atoms): 2,209 to 5,367 s each on 16 vCPUs (AMD EPYC, Intel Xeon).", "rev-vdW-DF2 band between two minima in VASP, with the learned potential PET-MAD choosing the steps, 7 runs (43 atoms): 3,932 to 29,106 s each on 32 vCPUs (AMD EPYC, Intel Xeon).", "rev-vdW-DF2 relaxations from a saddle's two sides in VASP, with the learned potential PET-MAD choosing the steps, 3 runs (43 atoms): 5,851 to 8,833 s each on 16 vCPUs (Intel Xeon)."]}